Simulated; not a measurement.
{"material": "amorphous Y₀.₉Hf₀.₁O₁.₅₅ on SiGe₃", "family": "amorphous insulators on silicon, germanium and other cubic channels", "design": {"channel": "SiGe3", "host": "Y", "guest": "Hf", "share": 0.1, "nitrogen": 0}, "what": "one periodic stack of amorphous Y₀.₉Hf₀.₁O₁.₅₅ and SiGe₃(001), with two interfaces", "formula": "Hf5Y42Ge64O89Si24", "method": "A stack is periodic, with two abrupt interfaces on SiGe₃(001), and has no native oxide, interlayer, hydrogen or fixed charge. The insulator has just enough extra anions to take the electrons of the faces' cut bonds. The channel is an unstrained, ordered cell of eight atoms, and not a random alloy. The insulator was melted and quenched between the faces by the learned potential PET-MAD, with every mass set to 25 u, under restraints that keep the channel whole, its back bonds free of anions, the anions apart and the film unpolarised. Then r²SCAN relaxed it for up to about eight steps at one k-point, with the channel's inner planes held, and lined up the two sides by the potentials at their atoms. The insulator's edges are medians over 6 cells of the glass alone, which PET-MAD quenched and r²SCAN relaxed. They are from PBE0 with 1/ε∞ of exact exchange, in one snapshot of PET-MAD's zero-point and 300 K vibrations. The channel's edges are HSE06's at r²SCAN's lattice, with the valence edge raised as spin–orbit coupling raises r²SCAN's. The code is our DFT code, but for the channel's lattice and spin–orbit shift and the glass's ε∞, which are VASP's.", "check_against_measurements": {"summary": "This method failed its check, against internal photoemission from one group on 12 channels and photoemission from seven groups on silicon. Between channels, a change in the insulator's conduction edge over the channel's valence edge was 0.68 eV off (root mean square), where 0.5 was allowed and predicting no change gives 0.70. A change of insulator was 0.69 eV off for electrons, against 0.64, and 0.87 for holes, against 0.92. Without silica, both were about twice as far off as predicting no change. Against internal photoemission, the conduction edges of insulators other than silica lay 0.5 eV too low on silicon, on average, and 0.5 eV too high on germanium. Barriers for holes were 0.7 eV too high on average, and Al₂O₃'s and HfO₂'s on silicon 0.9 to 2.3 eV too high. Nine of the alloy channels weren't compared, SiGe among them. The channel's gap, which the barrier for electrons subtracts, is unchecked, as are the density, the permittivity and the bonds.", "properties": {}}, "caveats": ["The potential feels no long-range field, and it sets where the ions near the interface end up, and so the interface's dipole. Melting eight pairs again in r²SCAN moved their mean barriers by up to 0.7 eV, and the standard errors leave that out.", "A stack has a gap if r²SCAN gives it over 0.3 eV at its one k-point. The others are averaged in, and the mean is unsound if they are the majority.", "By our own rule, a cell is partly crystallised if its cations' strongest Bragg peak is over half a perfect crystal's. Glassy ones have 0.15 to 0.4 of it, and some lie between.", "The hybrid's gaps of these glasses can miss those of real films by about 2 eV either way. Silica's is 9.9 eV against a measured 8.9 (Afanas'ev and Stesmans, 2000)."], "this_stack": {"electron_barrier_ev": 2.198, "hole_barrier_ev": 2.73, "r2scan_gap_at_one_k_point_ev": 1.12}, "mean_of_all_stacks": {"electron_barrier_ev": 2.135, "hole_barrier_ev": 2.794, "percent_with_a_gap": 80.0}, "partly_crystallised": false, "strongest_bragg_peak_of_the_cations": 0.2, "mean_atom_of_the_channel_faces": {"bonds_to_insulator_anions": 2.062, "bonds_to_insulator_cations": 0.0, "bonds_along_the_face": 0.0, "share_with_under_four_bonds": 0.0}, "largest_force_left_ev_angstrom": 0.134, "quench_ps": 14.1, "structure_from_learned_potential": {"lattice_angstrom": [[11.229, 0.0, 0.0], [0.0, 11.229, 0.0], [0.0, 0.0, 31.963]], "sites_fractional": [["Ge", 0.9941, 0.0091, 0.4283], ["Ge", 0.2259, 0.2258, 0.4405], ["Ge", 0.9962, 0.485, 0.4404], ["Ge", 0.2623, 0.7961, 0.4434], ["Ge", 0.5187, 0.9808, 0.4434], ["Ge", 0.7563, 0.291, 0.4406], ["Ge", 0.5185, 0.518, 0.4368], ["Ge", 0.7375, 0.7287, 0.4367], ["Ge", 0.3895, 0.1255, 0.4006], ["Ge", 0.3678, 0.6343, 0.3998], ["Ge", 0.8583, 0.1411, 0.3941], ["Ge", 0.8838, 0.6224, 0.3944], ["Si", 0.1277, 0.3722, 0.3957], ["Si", 0.1271, 0.8796, 0.391], ["Si", 0.6276, 0.3879, 0.3913], ["Si", 0.6321, 0.8708, 0.3931], ["Si", 0.2575, 0.0049, 0.3527], ["Si", 0.2499, 0.5022, 0.3543], ["Si", 0.7489, 0.0015, 0.3517], ["Si", 0.7548, 0.5039, 0.3504], ["Ge", 0.0002, 0.2521, 0.3513], ["Ge", 0.0045, 0.7506, 0.3508], ["Ge", 0.5036, 0.2532, 0.3529], ["Ge", 0.4971, 0.7505, 0.3521], ["Ge", 0.1264, 0.1236, 0.3074], ["Ge", 0.3736, 0.3764, 0.3074], ["Ge", 0.1264, 0.6236, 0.3074], ["Ge", 0.3736, 0.8764, 0.3074], ["Ge", 0.6264, 0.1236, 0.3074], ["Ge", 0.8736, 0.3764, 0.3074], ["Ge", 0.6264, 0.6236, 0.3074], ["Ge", 0.8736, 0.8764, 0.3074], ["Ge", 0.0014, 0.9986, 0.2625], ["Ge", 0.2486, 0.2514, 0.2625], ["Ge", 0.0014, 0.4986, 0.2625], ["Ge", 0.2486, 0.7514, 0.2625], ["Ge", 0.5014, 0.9986, 0.2625], ["Ge", 0.7486, 0.2514, 0.2625], ["Ge", 0.5014, 0.4986, 0.2625], ["Ge", 0.7486, 0.7514, 0.2625], ["Ge", 0.3736, 0.1236, 0.2186], ["Ge", 0.3736, 0.6236, 0.2186], ["Ge", 0.8736, 0.1236, 0.2186], ["Ge", 0.8736, 0.6236, 0.2186], ["Si", 0.1264, 0.3764, 0.2186], ["Si", 0.1264, 0.8764, 0.2186], ["Si", 0.6264, 0.3764, 0.2186], ["Si", 0.6264, 0.8764, 0.2186], ["Si", 0.2486, 0.9986, 0.1757], ["Si", 0.2486, 0.4986, 0.1757], ["Si", 0.7486, 0.9986, 0.1757], ["Si", 0.7486, 0.4986, 0.1757], ["Ge", 0.0014, 0.2514, 0.1757], ["Ge", 0.0014, 0.7514, 0.1757], ["Ge", 0.5014, 0.2514, 0.1757], ["Ge", 0.5014, 0.7514, 0.1757], ["Ge", 0.1264, 0.1236, 0.1317], ["Ge", 0.3736, 0.3764, 0.1317], ["Ge", 0.1264, 0.6236, 0.1317], ["Ge", 0.3736, 0.8764, 0.1317], ["Ge", 0.6264, 0.1236, 0.1317], ["Ge", 0.8736, 0.3764, 0.1317], ["Ge", 0.6264, 0.6236, 0.1317], ["Ge", 0.8736, 0.8764, 0.1317], ["Ge", 0.9992, 0.0002, 0.0866], ["Ge", 0.2508, 0.2521, 0.0884], ["Ge", 0.0018, 0.4981, 0.0845], ["Ge", 0.2515, 0.7488, 0.0852], ["Ge", 0.5065, 0.9951, 0.0848], ["Ge", 0.7464, 0.2514, 0.0828], ["Ge", 0.5074, 0.4932, 0.0863], ["Ge", 0.754, 0.746, 0.0841], ["Ge", 0.3819, 0.1332, 0.0451], ["Ge", 0.3759, 0.6132, 0.0422], ["Ge", 0.8684, 0.1121, 0.0387], ["Ge", 0.8786, 0.6183, 0.036], ["Si", 0.1312, 0.3718, 0.043], ["Si", 0.1354, 0.8874, 0.0441], ["Si", 0.6412, 0.3939, 0.0378], ["Si", 0.6342, 0.8725, 0.0383], ["Si", 0.2434, 0.0299, 0.0036], ["Si", 0.2693, 0.4718, 0.9986], ["Si", 0.7748, 0.9657, 0.9906], ["Si", 0.7521, 0.5346, 0.9785], ["Ge", 0.0195, 0.2281, 0.0007], ["Ge", 0.0041, 0.778, 0.9976], ["Ge", 0.4892, 0.2762, 0.0], ["Ge", 0.5172, 0.7248, 0.9977], ["O", 0.3166, 0.9816, 0.9629], ["O", 0.7199, 0.4205, 0.9482], ["O", 0.1017, 0.0856, 0.7168], ["Y", 0.7923, 0.0626, 0.8711], ["O", 0.6445, 0.8059, 0.7546], ["O", 0.3065, 0.0207, 0.5552], ["O", 0.9941, 0.5958, 0.8675], ["Y", 0.1537, 0.0239, 0.5092], ["O", 0.4801, 0.4563, 0.8929], ["Y", 0.6799, 0.2814, 0.5527], ["O", 0.2027, 0.8127, 0.4955], ["Y", 0.9743, 0.2164, 0.7594], ["Hf", 0.929, 0.4654, 0.6088], ["O", 0.295, 0.0971, 0.653], ["O", 0.0138, 0.8527, 0.636], ["O", 0.6952, 0.2326, 0.4846], ["Hf", 0.1652, 0.2197, 0.6703], ["O", 0.047, 0.375, 0.6487], ["O", 0.207, 0.1589, 0.8936], ["Y", 0.2424, 0.0174, 0.7583], ["O", 0.1626, 0.8546, 0.7928], ["Y", 0.2323, 0.4663, 0.6266], ["Y", 0.4413, 0.4945, 0.6931], ["O", 0.8537, 0.755, 0.8244], ["O", 0.0833, 0.777, 0.9474], ["O", 0.7752, 0.8238, 0.667], ["Y", 0.9743, 0.9, 0.8057], ["O", 0.9273, 0.0949, 0.8166], ["Y", 0.6291, 0.3199, 0.8896], ["Y", 0.804, 0.7076, 0.7256], ["O", 0.2778, 0.491, 0.548], ["O", 0.2152, 0.5653, 0.6895], ["O", 0.0538, 0.1105, 0.6393], ["O", 0.2174, 0.283, 0.5981], ["O", 0.5864, 0.3571, 0.6945], ["O", 0.8658, 0.614, 0.5765], ["Y", 0.6599, 0.7994, 0.824], ["Y", 0.6104, 0.6188, 0.904], ["Hf", 0.1358, 0.5053, 0.8425], ["Y", 0.6568, 0.972, 0.6307], ["Y", 0.7119, 0.9972, 0.7452], ["O", 0.044, 0.5294, 0.4908], ["O", 0.5103, 0.6897, 0.8483], ["O", 0.0481, 0.0273, 0.5614], ["O", 0.3854, 0.8958, 0.4585], ["Hf", 0.4681, 0.8214, 0.7308], ["O", 0.8891, 0.8866, 0.7432], ["Y", 0.5207, 0.1231, 0.8078], ["Y", 0.0133, 0.4805, 0.7089], ["O", 0.4447, 0.4397, 0.761], ["Y", 0.8153, 0.5648, 0.5141], ["O", 0.9716, 0.2975, 0.9561], ["O", 0.8238, 0.2484, 0.8818], ["O", 0.5775, 0.107, 0.8775], ["O", 0.5081, 0.2162, 0.9481], ["O", 0.3572, 0.362, 0.9821], ["Y", 0.1705, 0.963, 0.6128], ["Y", 0.1469, 0.9875, 0.9165], ["Hf", 0.8753, 0.7534, 0.6211], ["O", 0.8133, 0.0847, 0.6437], ["O", 0.7418, 0.5002, 0.8655], ["O", 0.4122, 0.6953, 0.5468], ["O", 0.2974, 0.8656, 0.7154], ["Y", 0.3866, 0.1766, 0.594], ["O", 0.7969, 0.757, 0.487], ["Y", 0.4719, 0.4951, 0.5464], ["O", 0.4577, 0.7501, 0.9461], ["Y", 0.4717, 0.1715, 0.6953], ["O", 0.1314, 0.0928, 0.4395], ["O", 0.2087, 0.2295, 0.4957], ["O", 0.1915, 0.5276, 0.7829], ["Y", 0.4173, 0.7311, 0.6224], ["O", 0.1059, 0.3871, 0.8908], ["Y", 0.4372, 0.8818, 0.5344], ["O", 0.7202, 0.5616, 0.7676], ["O", 0.632, 0.6227, 0.9767], ["Y", 0.4304, 0.5128, 0.8266], ["Y", 0.0585, 0.2206, 0.8526], ["Y", 0.2655, 0.3314, 0.7691], ["O", 0.6411, 0.6112, 0.456], ["O", 0.8622, 0.4059, 0.4592], ["O", 0.4861, 0.696, 0.6869], ["O", 0.5892, 0.9603, 0.4933], ["O", 0.69, 0.9935, 0.8147], ["O", 0.3254, 0.327, 0.6784], ["Y", 0.1348, 0.3713, 0.5376], ["Y", 0.866, 0.5526, 0.812], ["O", 0.4308, 0.9388, 0.7923], ["Y", 0.3361, 0.7993, 0.8284], ["O", 0.3805, 0.6972, 0.7702], ["O", 0.7055, 0.0155, 0.9495], ["O", 0.8457, 0.5996, 0.9442], ["O", 0.2422, 0.7827, 0.5992], ["Y", 0.2901, 0.3403, 0.9085], ["O", 0.4471, 0.4582, 0.4788], ["O", 0.2689, 0.8689, 0.8876], ["O", 0.4189, 0.5353, 0.622], ["O", 0.7106, 0.7876, 0.892], ["O", 0.5134, 0.8843, 0.5957], ["O", 0.8471, 0.121, 0.7216], ["O", 0.0879, 0.5379, 0.5867], ["O", 0.9583, 0.9763, 0.4806], ["O", 0.8547, 0.3618, 0.7277], ["O", 0.9986, 0.3891, 0.8148], ["Y", 0.9239, 0.1624, 0.5915], ["O", 0.2309, 0.5257, 0.9537], ["O", 0.9763, 0.6343, 0.7498], ["O", 0.1294, 0.1059, 0.9824], ["O", 0.7993, 0.3336, 0.6172], ["O", 0.5568, 0.1474, 0.6332], ["O", 0.5678, 0.3158, 0.8234], ["O", 0.3721, 0.1653, 0.7567], ["O", 0.2669, 0.6222, 0.8632], ["Y", 0.904, 0.4237, 0.9096], ["O", 0.4926, 0.3009, 0.5599], ["Y", 0.5135, 0.0272, 0.9331], ["Y", 0.6401, 0.3787, 0.7618], ["Y", 0.7557, 0.2564, 0.6776], ["Y", 0.1982, 0.6918, 0.7421], ["O", 0.1162, 0.3176, 0.7246], ["O", 0.6182, 0.1734, 0.7496], ["Y", 0.2681, 0.706, 0.9262], ["Y", 0.7895, 0.9455, 0.5208], ["O", 0.2858, 0.3788, 0.8395], ["O", 0.1532, 0.1768, 0.7966], ["Y", 0.9003, 0.7535, 0.9001], ["O", 0.6726, 0.4728, 0.5384], ["O", 0.8804, 0.8725, 0.9749], ["O", 0.5532, 0.9708, 0.6994], ["O", 0.8967, 0.5911, 0.6598], ["Y", 0.2042, 0.6667, 0.5464], ["O", 0.7683, 0.104, 0.5567], ["Y", 0.9481, 0.9907, 0.684], ["O", 0.7857, 0.8574, 0.581], ["O", 0.9695, 0.9416, 0.8815], ["O", 0.9512, 0.3451, 0.5579]]}, "structure_after_r2scan": {"lattice_angstrom": [[11.229, 0.0, 0.0], [0.0, 11.229, 0.0], [0.0, 0.0, 31.963]], "sites_fractional": [["Ge", 0.9905, 0.0093, 0.4276], ["Ge", 0.22, 0.2223, 0.441], ["Ge", 0.9889, 0.4842, 0.4417], ["Ge", 0.2549, 0.7943, 0.4425], ["Ge", 0.509, 0.9766, 0.4424], ["Ge", 0.7544, 0.285, 0.4428], ["Ge", 0.5131, 0.5175, 0.4373], ["Ge", 0.7313, 0.7278, 0.4369], ["Ge", 0.3861, 0.1269, 0.4017], ["Ge", 0.3652, 0.634, 0.4001], ["Ge", 0.8566, 0.142, 0.3942], ["Ge", 0.8792, 0.6219, 0.3953], ["Si", 0.1235, 0.3721, 0.3972], ["Si", 0.1215, 0.8795, 0.3909], ["Si", 0.6249, 0.3852, 0.3939], ["Si", 0.6284, 0.8712, 0.3932], ["Si", 0.2556, 0.004, 0.3529], ["Si", 0.2479, 0.5011, 0.3544], ["Si", 0.748, 0.001, 0.3515], ["Si", 0.7521, 0.5001, 0.3512], ["Ge", 0.9999, 0.2521, 0.3512], ["Ge", 0.0019, 0.748, 0.3505], ["Ge", 0.5032, 0.2525, 0.353], ["Ge", 0.4953, 0.7494, 0.3518], ["Ge", 0.1264, 0.1236, 0.3074], ["Ge", 0.3736, 0.3764, 0.3074], ["Ge", 0.1264, 0.6236, 0.3074], ["Ge", 0.3736, 0.8764, 0.3074], ["Ge", 0.6264, 0.1236, 0.3074], ["Ge", 0.8736, 0.3764, 0.3074], ["Ge", 0.6264, 0.6236, 0.3074], ["Ge", 0.8736, 0.8764, 0.3074], ["Ge", 0.0014, 0.9986, 0.2625], ["Ge", 0.2486, 0.2514, 0.2625], ["Ge", 0.0014, 0.4986, 0.2625], ["Ge", 0.2486, 0.7514, 0.2625], ["Ge", 0.5014, 0.9986, 0.2625], ["Ge", 0.7486, 0.2514, 0.2625], ["Ge", 0.5014, 0.4986, 0.2625], ["Ge", 0.7486, 0.7514, 0.2625], ["Ge", 0.3736, 0.1236, 0.2186], ["Ge", 0.3736, 0.6236, 0.2186], ["Ge", 0.8736, 0.1236, 0.2186], ["Ge", 0.8736, 0.6236, 0.2186], ["Si", 0.1264, 0.3764, 0.2186], ["Si", 0.1264, 0.8764, 0.2186], ["Si", 0.6264, 0.3764, 0.2186], ["Si", 0.6264, 0.8764, 0.2186], ["Si", 0.2486, 0.9986, 0.1757], ["Si", 0.2486, 0.4986, 0.1757], ["Si", 0.7486, 0.9986, 0.1757], ["Si", 0.7486, 0.4986, 0.1757], ["Ge", 0.0014, 0.2514, 0.1757], ["Ge", 0.0014, 0.7514, 0.1757], ["Ge", 0.5014, 0.2514, 0.1757], ["Ge", 0.5014, 0.7514, 0.1757], ["Ge", 0.1264, 0.1236, 0.1317], ["Ge", 0.3736, 0.3764, 0.1317], ["Ge", 0.1264, 0.6236, 0.1317], ["Ge", 0.3736, 0.8764, 0.1317], ["Ge", 0.6264, 0.1236, 0.1317], ["Ge", 0.8736, 0.3764, 0.1317], ["Ge", 0.6264, 0.6236, 0.1317], ["Ge", 0.8736, 0.8764, 0.1317], ["Ge", 0.9973, 0.0015, 0.0869], ["Ge", 0.2505, 0.2527, 0.0891], ["Ge", 0.999, 0.5006, 0.0853], ["Ge", 0.249, 0.7502, 0.086], ["Ge", 0.5044, 0.9955, 0.0857], ["Ge", 0.7447, 0.2522, 0.0834], ["Ge", 0.5061, 0.4933, 0.0865], ["Ge", 0.753, 0.745, 0.0846], ["Ge", 0.3797, 0.1325, 0.0455], ["Ge", 0.3705, 0.6125, 0.0433], ["Ge", 0.8639, 0.1129, 0.0393], ["Ge", 0.8745, 0.6178, 0.0356], ["Si", 0.1275, 0.3722, 0.0449], ["Si", 0.1327, 0.8881, 0.0444], ["Si", 0.6399, 0.3941, 0.0371], ["Si", 0.6272, 0.8691, 0.0401], ["Si", 0.2378, 0.0331, 0.0046], ["Si", 0.2643, 0.4701, 0.0005], ["Si", 0.7643, 0.9645, 0.9939], ["Si", 0.742, 0.5341, 0.9797], ["Ge", 0.0142, 0.2325, 0.0031], ["Ge", 0.9955, 0.7803, 0.9992], ["Ge", 0.4854, 0.277, 0.0004], ["Ge", 0.5089, 0.7233, 0.9987], ["O", 0.309, 0.9868, 0.9633], ["O", 0.7053, 0.4233, 0.9483], ["O", 0.089, 0.0821, 0.7174], ["Y", 0.7819, 0.0645, 0.8694], ["O", 0.6284, 0.7983, 0.7542], ["O", 0.2929, 0.0148, 0.5555], ["O", 0.9786, 0.5922, 0.8683], ["Y", 0.1431, 0.02, 0.509], ["O", 0.4644, 0.4544, 0.8905], ["Y", 0.6674, 0.2769, 0.5554], ["O", 0.1964, 0.8078, 0.4951], ["Y", 0.9618, 0.2124, 0.7597], ["Hf", 0.9133, 0.4592, 0.6087], ["O", 0.2827, 0.0938, 0.6529], ["O", 0.0012, 0.8472, 0.6358], ["O", 0.7086, 0.2189, 0.4884], ["Hf", 0.1516, 0.217, 0.6701], ["O", 0.0308, 0.3681, 0.6489], ["O", 0.1937, 0.1588, 0.8952], ["Y", 0.2302, 0.0155, 0.7588], ["O", 0.145, 0.8553, 0.7942], ["Y", 0.2163, 0.4646, 0.6275], ["Y", 0.4312, 0.487, 0.6921], ["O", 0.8401, 0.7527, 0.8257], ["O", 0.071, 0.7764, 0.9488], ["O", 0.7602, 0.8212, 0.6645], ["Y", 0.9567, 0.8983, 0.8053], ["O", 0.9172, 0.0953, 0.8177], ["Y", 0.6198, 0.3224, 0.8877], ["Y", 0.7892, 0.7011, 0.7242], ["O", 0.2643, 0.4856, 0.5483], ["O", 0.188, 0.5611, 0.6904], ["O", 0.0424, 0.1039, 0.6396], ["O", 0.2045, 0.2796, 0.5991], ["O", 0.5746, 0.3557, 0.694], ["O", 0.8492, 0.6071, 0.5766], ["Y", 0.6459, 0.7961, 0.8239], ["Y", 0.5913, 0.6156, 0.904], ["Hf", 0.1198, 0.5021, 0.8429], ["Y", 0.6581, 0.9766, 0.6199], ["Y", 0.6951, 0.988, 0.7418], ["O", 0.036, 0.528, 0.4924], ["O", 0.4921, 0.6934, 0.8493], ["O", 0.0348, 0.0253, 0.5611], ["O", 0.3778, 0.891, 0.4584], ["Hf", 0.4507, 0.8159, 0.7313], ["O", 0.8742, 0.8776, 0.7426], ["Y", 0.5144, 0.1181, 0.8056], ["Y", 0.9987, 0.4762, 0.7087], ["O", 0.4325, 0.4373, 0.7611], ["Y", 0.7991, 0.5633, 0.5134], ["O", 0.9631, 0.3066, 0.96], ["O", 0.8154, 0.2482, 0.8839], ["O", 0.5695, 0.1022, 0.8772], ["O", 0.5027, 0.2183, 0.9485], ["O", 0.352, 0.3611, 0.9841], ["Y", 0.1579, 0.9579, 0.6124], ["Y", 0.1333, 0.9876, 0.918], ["Hf", 0.8626, 0.7487, 0.6203], ["O", 0.8044, 0.081, 0.6458], ["O", 0.7277, 0.5, 0.8665], ["O", 0.4005, 0.6884, 0.5467], ["O", 0.2776, 0.8566, 0.7175], ["Y", 0.3725, 0.1714, 0.5936], ["O", 0.7872, 0.7595, 0.4876], ["Y", 0.4584, 0.4895, 0.5463], ["O", 0.4428, 0.7429, 0.9482], ["Y", 0.4575, 0.1628, 0.6946], ["O", 0.1314, 0.086, 0.4396], ["O", 0.1989, 0.2264, 0.4963], ["O", 0.1884, 0.526, 0.7847], ["Y", 0.4084, 0.7277, 0.6216], ["O", 0.0945, 0.3873, 0.892], ["Y", 0.423, 0.8748, 0.5333], ["O", 0.7065, 0.5603, 0.768], ["O", 0.6262, 0.6277, 0.9776], ["Y", 0.4013, 0.5283, 0.8224], ["Y", 0.0502, 0.2204, 0.8527], ["Y", 0.2541, 0.3274, 0.7689], ["O", 0.6355, 0.6108, 0.4575], ["O", 0.8558, 0.4046, 0.4608], ["O", 0.4669, 0.6897, 0.6875], ["O", 0.5774, 0.9603, 0.4929], ["O", 0.6812, 0.9889, 0.8121], ["O", 0.3102, 0.3254, 0.6792], ["Y", 0.1207, 0.3667, 0.5382], ["Y", 0.8523, 0.5508, 0.8121], ["O", 0.4147, 0.9377, 0.7937], ["Y", 0.3171, 0.805, 0.8299], ["O", 0.3638, 0.6941, 0.7738], ["O", 0.6918, 0.0132, 0.9536], ["O", 0.8396, 0.5976, 0.9464], ["O", 0.2324, 0.7778, 0.5987], ["Y", 0.2814, 0.3427, 0.9079], ["O", 0.442, 0.4551, 0.4791], ["O", 0.2541, 0.8686, 0.8901], ["O", 0.4028, 0.5316, 0.6223], ["O", 0.6944, 0.783, 0.8924], ["O", 0.504, 0.8787, 0.5936], ["O", 0.8367, 0.1128, 0.7233], ["O", 0.073, 0.532, 0.5868], ["O", 0.9504, 0.978, 0.4799], ["O", 0.8389, 0.3563, 0.7291], ["O", 0.9868, 0.3882, 0.8151], ["Y", 0.912, 0.1575, 0.5931], ["O", 0.2224, 0.5231, 0.9559], ["O", 0.9615, 0.6278, 0.7512], ["O", 0.1237, 0.1109, 0.9847], ["O", 0.7845, 0.3264, 0.6181], ["O", 0.5447, 0.1415, 0.6322], ["O", 0.5728, 0.3011, 0.8218], ["O", 0.3614, 0.1628, 0.7569], ["O", 0.248, 0.6237, 0.8638], ["Y", 0.8927, 0.4241, 0.9109], ["O", 0.48, 0.2964, 0.5603], ["Y", 0.5042, 0.0302, 0.9334], ["Y", 0.6282, 0.3771, 0.7615], ["Y", 0.7418, 0.249, 0.6799], ["Y", 0.1811, 0.6882, 0.7431], ["O", 0.1028, 0.3143, 0.7249], ["O", 0.6084, 0.169, 0.7455], ["Y", 0.2533, 0.7032, 0.9269], ["Y", 0.7799, 0.9474, 0.5182], ["O", 0.2703, 0.3764, 0.8395], ["O", 0.1422, 0.1742, 0.7965], ["Y", 0.8841, 0.751, 0.8999], ["O", 0.6603, 0.4667, 0.539], ["O", 0.8699, 0.8723, 0.9783], ["O", 0.5229, 0.9669, 0.704], ["O", 0.8819, 0.5868, 0.66], ["Y", 0.1918, 0.6603, 0.5456], ["O", 0.7435, 0.0901, 0.5632], ["Y", 0.9379, 0.985, 0.6849], ["O", 0.7821, 0.8532, 0.5778], ["O", 0.9526, 0.9405, 0.8831], ["O", 0.9383, 0.3367, 0.5592]]}, "definitions": "The barrier for holes is the channel's valence edge less the insulator's, and that for electrons is the insulator's conduction edge less the channel's. By our own rule, the glass's valence edge passes over one filled level for every 20 anions, which in oxides usually puts it 0.2 to 0.7 eV under the highest, and with nitrogen can put it further. Its conduction edge passes over up to as many empty levels that are spread over fewer than ten atoms.", "run_times": ["r²SCAN and HSE06 on the channel's crystal in our DFT code (8 atoms): 227 s on 16 vCPUs (AMD EPYC).", "melt, quench and vibrations of the glass with PET-MAD, 6 runs (102 atoms): 1,525 to 1,653 s each on 4 vCPUs (AMD EPYC).", "r²SCAN relaxation of the glass in our DFT code, 6 runs (102 atoms): 103 to 610 s each on 16 vCPUs (AMD EPYC, Intel Xeon).", "levels of the glass in our DFT code, once with HSE06 and twice with dielectric-dependent PBE0, 6 runs (102 atoms): 237 to 523 s each on 16 vCPUs (AMD EPYC).", "melt and quench of the insulator on the channel with PET-MAD, 10 runs (224 atoms): 511 to 1,860 s each on 16 vCPUs (AMD EPYC, Intel Xeon).", "r²SCAN relaxation of the stack in our DFT code, 10 runs (224 atoms): 232 to 543 s each on 16 vCPUs (AMD EPYC, Intel Xeon)."]}